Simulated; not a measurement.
{"formula": "MgZnO2", "space_group": "Pmc2_1", "property": "point defect", "of": {"defect": "Al on Zn's site"}, "method": {"name": "HSE06 supercell at one k-point, with the atoms relaxed from where r²SCAN left them after a search in PBEsol, and corrected for its size, with r²SCAN's changes of energy in a larger supercell of 160 atoms", "program": "VASP 6.6.1, with our DFT code for the band gap and the permittivities, and pydefect 0.10.1 for the correction", "known_error": "Twenty donors' levels were 0.13 eV from measured ones on average, but the eight deeper than 0.1 eV were 0.3 off and the worst 1.2; those tests had no larger supercell and no relaxation in the hybrid."}, "notes": ["Charges from +1 to −1 were calculated, in a supercell of 64 atoms whose images lie 10.0 Å apart. There, at one mean-value k-point, away from Γ, VASP relaxed ten defect structures with PBEsol, and then, with r²SCAN, the best at each charge that the defect held. A relaxation stops, often at its first step in the second functional, once it is predicted to gain under 4 meV more in the first or 8 meV in the second, and that gain is counted. One that runs out of steps may have up to 50 meV left. The size correction (after Kumagai and Oba) uses a static permittivity of 6.5 to 7.7 by axis.", "A DX centre isn't ruled out, since the search has missed that deep state of charge −1 in other such donors. Only the nearest neighbours are listed, so longer bonds may be left out.", "The remaining notes are on the crystal's structure and ground state.", "The gap in r²SCAN is typically 20 to 30% too narrow, by our tests."], "caution": "Some of these results are doubtful; see the notes after them.", "values": {"host_band_gap_eV": 3.86, "stable_charges": [1, 0], "transition_levels": [{"charges": "+1/0", "above_valence_band_eV": 3.77, "below_conduction_band_eV": 0.08, "kind": "shallow donor"}]}, "structure": {"cell": {"a": 3.265, "b": 5.614, "c": 5.153}, "sites": [["Mg", "2a", 0, 0.1706, 0], ["Zn", "2b", 0.5, 0.3329, 0.5002], ["O", "2a", 0, 0.1638, 0.6163], ["O", "2b", 0.5, 0.3324, 0.1146]], "relaxed_in": "r²SCAN", "starting_structure": "an ordered model of a disordered alloy, made by putting other elements into a structure from the Materials Project or the Crystallography Open Database and relaxing it with the learned potential PET-OMat"}, "ground_state": {"method": "r²SCAN", "program": "our DFT code", "energy_above_hull_meV_per_atom": 51, "magnetic_order": "none"}, "notes_on_the_results": {"notes": ["VASP then relaxed the perfect cell and two of the defect's structures in HSE06, on the same lattice. The perfect cell's atoms moved by up to 0.01 Å, which gained 0.00 eV, and the defect's structures were given the same moves beforehand. The valence-band top is the perfect cell's highest level, moved by r²SCAN's step from its k-point to the true top, and the gap of 3.9 eV is HSE06's by our DFT code.", "With r²SCAN, VASP also relaxed the states that are stable or nearly so in a larger supercell, of 160 atoms whose images lie 13.1 Å apart, and corrected them likewise. That changed their energies by −0.01 eV at +1. HSE06 wasn't run in that cell, and its energies at those charges are given the same changes.", "As the Fermi level rises through the gap, the defect's charge goes from +1 to 0. (+1/0) is shallow: no deeper state of its electron was found, and a hydrogen-like model with a calculated band mass of 0.3 free-electron masses binds it by roughly 0.084 eV. No negative state was found to be stable in the gap.", "Counting from the valence-band top, the study from r²SCAN's energies, in the same gap, has (+1/0) shallow, about 0.084 eV from the conduction-band bottom by a hydrogen-like model.", "At a charge of +1, it has 4 O at 1.79 Å, where Zn had 4 O at 1.98 Å.", "In HSE06 some of the charge is in a band at a charge of 0, so that state is left out.", "The defect's own relaxation in HSE06 gained 0.01 eV at +1.", "These further numbers aren't settled. A state at a charge of 0 isn't counted, since some of the charge is in a band. If it is counted, then by HSE06's own states, at +1 and 0, (+1/0) lies 0.36 eV inside the conduction band. The energy of so spread an electron depends on the cell. At its one k-point, the perfect crystal's lowest empty level lies 0.86 eV above the conduction-band bottom, and the electron gains up to 0.17 eV by exchange with itself.", "A shallow level's depth isn't the hybrid's own, since the model takes its mass and permittivity from the study in r²SCAN. HSE06 often makes so wide a gap too narrow, by a few tenths of an eV or, in the widest, by over 2 eV, so levels may lie further from one edge or both than is given, and one just inside the true gap may be missed.", "Another form of this crystal is 1 meV per atom lower, so this one may be unstable to a distortion that this supercell can't hold."]}, "run_times": {"this_property": ["Our DFT code, r²SCAN single point (8 atoms, 90 k-points): 12 s on 4 vCPUs (Intel Xeon).", "Our DFT code, HSE06 single point with band energies (8 atoms, 108 k-points, bands at 4 k-points): 38 s on 16 vCPUs (AMD EPYC).", "Our DFT code, r²SCAN single point with band energies (8 atoms, 250 k-points, bands at 4 k-points): 14 s on 4 vCPUs (Intel Xeon).", "Our DFT code, r²SCAN DFPT Γ-point phonons, permittivity and Born charges with their ground state (8 atoms, 160 k-points, further k-points of its own for the field's response): 16 s on 16 vCPUs (AMD EPYC).", "pydefect, finite-size charge corrections, 11 runs: 2 to 3 s each on 4 vCPUs (AMD EPYC), summing to 27 s.", "Its runs, timed or not, include those on the perfect crystal, and the semilocal search for the defect's structures."]}}